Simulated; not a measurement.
{"formula": "La5Cu2Ag5", "space_group": "C2/m", "property": "relaxed structure and formation energy", "method": {"name": "r²SCAN", "program": "dft", "known_error": "On alloys and other crystals with few anions or none in our tests, it missed measured formation enthalpies by 0.05 eV per atom and volumes by 1.5% on average. Its competing phases and elements may have used any of our builds. Put on one zero, their energies agreed within 0.13 meV per atom in nine of ten, but about one magnetic run in fifty ended in another state."}, "notes": ["A learned potential took the relaxation's first steps, and DFT finished it. No distortion of lower symmetry was looked for, except any that an order of spins or orbitals brings, so the crystal may be unstable against one.", "The hull is built from a list of measured and predicted phases of these elements, in the same method. Most of those were relaxed by a learned potential and then loosely by DFT, which in a few left the potential's cell as it was.", "In our tests the cohesive energies of 22 transition metals missed by 0.4 eV per atom on average, and a compound carries its elements' errors in proportion.", "The states at the Fermi level are averaged over about 0.1 eV.", "A label such as La1 counts that element's sites, in the structure's order.", "The formation energy is relative to double hcp La, fcc Cu and fcc Ag.", "Our list of phases has no other structure of this formula, so none was compared."], "structure": {"cell": {"a": 16.559, "b": 4.283, "c": 11.866, "beta": 132.59}, "sites": [["La", "2a", 0, 0, 0], ["La", "4i", 0.1022, 0, 0.4057], ["La", "4i", 0.199, 0, 0.8144], ["Cu", "4i", 0.3577, 0, 0.7412], ["Ag", "2d", 0, 0.5, 0.5], ["Ag", "4i", 0.26, 0, 0.3331], ["Ag", "4i", 0.4349, 0, 0.1497]], "relaxed_in": "r²SCAN", "before_relaxation": {"source": "a calculated one from the Alexandria database", "space_group": "C2/m", "cell": {"a": 16.673, "b": 4.318, "c": 11.843, "beta": 132.31}, "sites": [["La", "2a", 0, 0, 0], ["La", "4i", 0.1049, 0, 0.4084], ["La", "4i", 0.1978, 0, 0.8154], ["Cu", "4i", 0.3577, 0, 0.7423], ["Ag", "2d", 0, 0.5, 0.5], ["Ag", "4i", 0.2601, 0, 0.3301], ["Ag", "4i", 0.4352, 0, 0.149]]}}, "values": {"formation_energy_eV_per_atom": -0.219, "energy_above_hull_meV_per_atom": 38, "cohesive_energy_eV_per_atom": 3.7, "band_gap_eV": 0.0, "states_at_fermi_level_per_eV_per_atom": 0.76, "unenhanced_sommerfeld_coefficient_mJ_per_K2_per_mol_of_atoms": 1.79, "density_g_per_cm3": 7.3, "volume_Å3_per_atom": 25.82, "magnetic_order": "none", "dimensions_of_bonding": 3, "is_polar": false, "nearest_neighbours_Å": {"Cu–Ag": 2.61, "Ag–Ag": 3.01, "La–Cu": 3.1, "La–Ag": 3.12}, "neighbours": {"La1": "4 Cu at 3.13 Å, 6 Ag (2 at 3.34 and 4 at 3.39 Å) and 2 La at 3.87 Å", "La2": "3 Cu (2 at 3.10 and 1 at 3.31 Å), 7 Ag at 3.13 to 3.36 Å and 3 La (1 at 3.75, 1 at 3.87 and 1 at 3.95 Å)", "La3": "7 Ag at 3.12 to 3.57 Å, 1 Cu at 3.28 Å and 2 La at 3.75 and 3.95 Å", "Cu": "3 Ag (2 at 2.61 and 1 at 2.73 Å) and 6 La at 3.10 to 3.31 Å", "Ag1": "4 Ag (2 at 3.01 and 2 at 3.52 Å) and 8 La (4 at 3.36 and 4 at 3.57 Å) [distorted cuboctahedron]", "Ag2": "2 Cu at 2.61 Å (110° apart), 1 Ag at 3.01 Å and 6 La at 3.12 to 3.34 Å", "Ag3": "1 Cu at 2.73 Å, 7 La at 3.17 to 3.39 Å and 1 Ag at 3.52 Å"}, "lowest_mixture_of_other_formulas": [{"formula": "LaAg", "space_group": "Pnma", "share_of_atoms": 0.5, "formation_energy_eV_per_atom": -0.268, "structure_is_by_analogy": true}, {"formula": "LaAg2", "space_group": "Imma", "share_of_atoms": 0.25, "formation_energy_eV_per_atom": -0.3, "structure_is_from": "the Materials Project"}, {"formula": "LaCu2", "space_group": "P6/mmm", "share_of_atoms": 0.25, "formation_energy_eV_per_atom": -0.195, "structure_is_from": "the Materials Project"}], "energy_above_that_mixture_meV_per_atom": 38}, "notes_on_the_results": {"notes": ["No lower state came from starting with parallel or opposed spins."]}, "run_times": {"relaxation_and_ground_state": ["The learned potential PET-MAD, first guess at the structure, which DFT may not use (12 atoms): 16 s on 4 vCPUs (Intel Xeon).", "r²SCAN single point, 3 runs (12 atoms): from 14 s (120 k-points, light settings) to 49 s (30 k-points, spin-polarised) on 4 vCPUs (AMD EPYC), summing to 79 s.", "r²SCAN single point, 10 runs: from 8 s (12 atoms, 120 k-points, spin-polarised, light settings) to 61 s (24 atoms, 60 k-points, spin-polarised, light settings) on 16 vCPUs, summing to 4.8 min.", "r²SCAN relaxation (12 atoms, 135 k-points, 7 steps): 19 s on 16 vCPUs (AMD EPYC).", "r²SCAN single point with band energies (12 atoms, 160 k-points, bands at 225 k-points): 25 s on 16 vCPUs (AMD EPYC).", "Together these used 96 vCPU-minutes."]}}